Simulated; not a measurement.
{"formula": "C22H24CuN14O6", "space_group": "P-1", "property": "electric field gradients and quadrupole couplings", "method": {"name": "r²SCAN+rVV10", "program": "dft", "known_error": "In our tests on 74 crystals, none a known magnet or with a U, 83 quadrupole couplings lay typically 10% from the measured ones, but small ones can be far off, and in four salts with nearly degenerate d orbitals Fe's Mössbauer splittings were mostly 1.6 to 3 times too large."}, "notes": ["The gradients are for atoms at rest. Vzz is the tensor's principal value of largest size. A coupling is the size of eQVzz/h, for the isotope's tabulated quadrupole moment Q (Stone, IAEA, INDC(NDS)-0833, 2021). A site's number counts its element's sites in the structure's order.", "The gradients are those of the magnetic state, whose order, uneven filling of the orbitals or slight distortion can give a site a gradient or an asymmetry that the structure's symmetry forbids. Where it makes a site's atoms differ, the largest is given. An NQR line leaves out the hyperfine field of that order, which would split it.", "Our tests had no ²H, and no ¹⁴N in a molecule. Where water or a CH₃, NH₃ or NH₄ group turns, a measured coupling is an average, and can be far smaller.", "The remaining notes are on the crystal's structure and ground state.", "r²SCAN binds monovalent Cu in oxides too weakly against divalent Cu and the metal, by about 0.1 eV for each Cu atom in our test against measurement. So it makes Cu₂O unstable against CuO and Cu, though the real one is stable.", "Without a U, the gap in r²SCAN+rVV10 of a compound with moments on an open d shell can be several times too narrow.", "r²SCAN+rVV10 can choose the wrong magnetic order, or give one to a crystal that really has none."], "caution": "Some of these results are doubtful; see the notes after them.", "values": {"sites": {"Cu": {"Vzz_1e21_V_per_m2": -5.04, "asymmetry": 0.73, "Vzz_axis": "at 89° to its shortest bond (to O)", "isotope": "63Cu", "quadrupole_coupling_size_MHz": 26.8, "highest_NQR_line_MHz": 14.6}, "C1": {"Vzz_1e21_V_per_m2": -2.93, "asymmetry": 0.37}, "C2": {"Vzz_1e21_V_per_m2": -2.89, "asymmetry": 0.46}, "C3": {"Vzz_1e21_V_per_m2": 4.08, "asymmetry": 0.55}, "C4": {"Vzz_1e21_V_per_m2": 0.99, "asymmetry": 0.52}, "C5": {"Vzz_1e21_V_per_m2": -2.91, "asymmetry": 0.23}, "C6": {"Vzz_1e21_V_per_m2": -2.22, "asymmetry": 0.69}, "C7": {"Vzz_1e21_V_per_m2": -2.54, "asymmetry": 0.17}, "C8": {"Vzz_1e21_V_per_m2": -2.46, "asymmetry": 0.18}, "C9": {"Vzz_1e21_V_per_m2": 2.32, "asymmetry": 0.41}, "C10": {"Vzz_1e21_V_per_m2": 2.47, "asymmetry": 0.37}, "C11": {"Vzz_1e21_V_per_m2": 3.89, "asymmetry": 0.03}, "O1": {"Vzz_1e21_V_per_m2": 10.1, "asymmetry": 0.51, "isotope": "17O", "quadrupole_coupling_size_MHz": 6.25, "highest_NQR_line_MHz": 1.79}, "O2": {"Vzz_1e21_V_per_m2": -13.2, "asymmetry": 0.36, "isotope": "17O", "quadrupole_coupling_size_MHz": 8.18, "highest_NQR_line_MHz": 2.39}, "O3": {"Vzz_1e21_V_per_m2": -14.1, "asymmetry": 0.83, "isotope": "17O", "quadrupole_coupling_size_MHz": 8.76, "highest_NQR_line_MHz": 2.38}, "N1": {"Vzz_1e21_V_per_m2": -4.4, "asymmetry": 0.55, "isotope": "14N", "quadrupole_coupling_size_MHz": 2.17, "highest_NQR_line_MHz": 1.93}, "N2": {"Vzz_1e21_V_per_m2": -5.49, "asymmetry": 0.62, "isotope": "14N", "quadrupole_coupling_size_MHz": 2.71, "highest_NQR_line_MHz": 2.45}, "N3": {"Vzz_1e21_V_per_m2": -9.13, "asymmetry": 0.83, "isotope": "14N", "quadrupole_coupling_size_MHz": 4.51, "highest_NQR_line_MHz": 4.32}, "N4": {"Vzz_1e21_V_per_m2": -8.1, "asymmetry": 0.02, "isotope": "14N", "quadrupole_coupling_size_MHz": 4.0, "highest_NQR_line_MHz": 3.02}, "N5": {"Vzz_1e21_V_per_m2": -8.85, "asymmetry": 0.04, "isotope": "14N", "quadrupole_coupling_size_MHz": 4.37, "highest_NQR_line_MHz": 3.32}, "N6": {"Vzz_1e21_V_per_m2": -6.03, "asymmetry": 0.5, "isotope": "14N", "quadrupole_coupling_size_MHz": 2.98, "highest_NQR_line_MHz": 2.61}, "N7": {"Vzz_1e21_V_per_m2": -9.22, "asymmetry": 0.81, "isotope": "14N", "quadrupole_coupling_size_MHz": 4.56, "highest_NQR_line_MHz": 4.33}, "H1": {"Vzz_1e21_V_per_m2": 2.81, "asymmetry": 0.04, "isotope": "2H", "quadrupole_coupling_size_MHz": 0.194, "highest_NQR_line_MHz": 0.147}, "H2": {"Vzz_1e21_V_per_m2": 2.68, "asymmetry": 0.07, "isotope": "2H", "quadrupole_coupling_size_MHz": 0.185, "highest_NQR_line_MHz": 0.142}, "H3": {"Vzz_1e21_V_per_m2": 2.76, "asymmetry": 0.05, "isotope": "2H", "quadrupole_coupling_size_MHz": 0.191, "highest_NQR_line_MHz": 0.145}, "H4": {"Vzz_1e21_V_per_m2": 2.68, "asymmetry": 0.07, "isotope": "2H", "quadrupole_coupling_size_MHz": 0.185, "highest_NQR_line_MHz": 0.142}, "H5": {"Vzz_1e21_V_per_m2": 2.87, "asymmetry": 0.07, "isotope": "2H", "quadrupole_coupling_size_MHz": 0.198, "highest_NQR_line_MHz": 0.152}, "H6": {"Vzz_1e21_V_per_m2": 2.76, "asymmetry": 0.02, "isotope": "2H", "quadrupole_coupling_size_MHz": 0.19, "highest_NQR_line_MHz": 0.144}, "H7": {"Vzz_1e21_V_per_m2": 3.94, "asymmetry": 0.12, "isotope": "2H", "quadrupole_coupling_size_MHz": 0.273, "highest_NQR_line_MHz": 0.212}, "H8": {"Vzz_1e21_V_per_m2": 2.83, "asymmetry": 0.05, "isotope": "2H", "quadrupole_coupling_size_MHz": 0.195, "highest_NQR_line_MHz": 0.149}, "H9": {"Vzz_1e21_V_per_m2": 2.83, "asymmetry": 0.04, "isotope": "2H", "quadrupole_coupling_size_MHz": 0.195, "highest_NQR_line_MHz": 0.149}, "H10": {"Vzz_1e21_V_per_m2": 2.86, "asymmetry": 0.05, "isotope": "2H", "quadrupole_coupling_size_MHz": 0.197, "highest_NQR_line_MHz": 0.151}, "H11": {"Vzz_1e21_V_per_m2": 2.85, "asymmetry": 0.04, "isotope": "2H", "quadrupole_coupling_size_MHz": 0.197, "highest_NQR_line_MHz": 0.15}, "H12": {"Vzz_1e21_V_per_m2": 3.44, "asymmetry": 0.13, "isotope": "2H", "quadrupole_coupling_size_MHz": 0.238, "highest_NQR_line_MHz": 0.186}}}, "structure": {"cell": {"a": 6.535, "b": 9.108, "c": 10.895, "alpha": 92.36, "beta": 100.63, "gamma": 96.59}, "sites": [["Cu", "1a", 0, 0, 0], ["C", "2i", 0.1649, 0.2867, 0.9172], ["C", "2i", 0.165, 0.309, 0.1127], ["C", "2i", 0.1918, 0.9753, 0.2389], ["C", "2i", 0.2384, 0.0047, 0.3785], ["C", "2i", 0.2422, 0.4292, 0.5166], ["C", "2i", 0.2526, 0.5794, 0.3754], ["C", "2i", 0.2725, 0.5483, 0.8882], ["C", "2i", 0.2896, 0.6174, 0.6939], ["C", "2i", 0.3284, 0.6909, 0.9426], ["C", "2i", 0.3458, 0.7657, 0.7346], ["C", "2i", 0.3652, 0.8008, 0.8618], ["O", "2i", 0.0156, 0.0123, 0.1818], ["O", "2i", 0.3165, 0.9215, 0.1813], ["O", "2i", 0.2925, 0.1238, 0.6857], ["N", "2i", 0.126, 0.2083, 0.0121], ["N", "2i", 0.2238, 0.4278, 0.9601], ["N", "2i", 0.2246, 0.4441, 0.0846], ["N", "2i", 0.2327, 0.4317, 0.3948], ["N", "2i", 0.2531, 0.5101, 0.7681], ["N", "2i", 0.2667, 0.5701, 0.5673], ["N", "2i", 0.2744, 0.6676, 0.477], ["H", "2i", 0.1045, 0.9623, 0.419], ["H", "2i", 0.1608, 0.2475, 0.8218], ["H", "2i", 0.1482, 0.2836, 0.2064], ["H", "2i", 0.2355, 0.3331, 0.5715], ["H", "2i", 0.2526, 0.6216, 0.2841], ["H", "2i", 0.2663, 0.1245, 0.4001], ["H", "2i", 0.2011, 0.0534, 0.7217], ["H", "2i", 0.3382, 0.7157, 0.0416], ["H", "2i", 0.3748, 0.9541, 0.4208], ["H", "2i", 0.3713, 0.8484, 0.6689], ["H", "2i", 0.4107, 0.9147, 0.8981], ["H", "2i", 0.4342, 0.1137, 0.7304]], "relaxed_in": "r²SCAN+rVV10", "starting_structure": "a measured one from the Crystallography Open Database"}, "ground_state": {"method": "r²SCAN+rVV10", "program": "dft", "energy_above_hull_meV_per_atom": 224, "magnetic_order": "ferromagnetic", "kind_of_order_is_decided_in_this_method": false}, "notes_on_the_results": {"notes": ["By Löwdin's projections, Cu's d orbitals hold 9.32 electrons, and dxy + dx²−y² − (dxz + dyz)/2 − dz² is −0.56, with z along the axis of Vzz. These counts move charge from anions to cations, so they compare only between sites with like neighbours, and to about 0.03 electron. A positive imbalance makes Vzz more positive, but uneven p orbitals, which aren't counted, often outweigh it.", "Where the asymmetry is near 1, Vzz's sign and axis say little.", "The remaining notes are on the crystal's structure and ground state.", "Its volume ends 6% smaller than in the measured structure from which it began. The calculation leaves out thermal and zero-point expansion.", "The magnetic order is undecided, since the lowest states are too close to rank with confidence."]}, "run_times": {"this_property": ["r²SCAN+rVV10 single point with electric field gradients (67 atoms, 72 k-points, spin-polarised): 98 s on 16 vCPUs (AMD EPYC).", "r²SCAN+rVV10 single point (67 atoms, 72 k-points, spin-polarised): 2.2 min on 16 vCPUs (Intel Xeon).", "Together these used 61 vCPU-minutes."]}}